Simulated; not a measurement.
{"material": "amorphous C₄₃Si₃₁H₂₆ at 2.373 g/cm³", "nominal_atomic_percent": {"C": 43.0, "H": 26.0, "Si": 31.0}, "how_its_cells_were_made": "Learned potentials (NEPs) cooled 6 melts of about 123 atoms (starting temperature 3500 to 4000 K) at 7.9 to 35 K/ps, at the stated density. Of several coolings of each, the amorphous one of lowest energy was annealed by the learned potential PET-MAD. The amorphous ones were 6 from the NEP fitted to PBEsol. VASP, in r²SCAN+rVV10 without spin, then relaxed each glass's atoms at 0 K. Springs hindered gas molecules from forming while it was hot. The density is an input. So fast a quench leaves far more dangling bonds than a real film has, and the composition may really crystallise or unmix.", "cell": "Number 2 of 6. One cell's values scatter about the glass's.", "atoms_in_the_cell": {"C": 53, "H": 32, "Si": 38}, "structure": {"method": "A learned potential's quench, last relaxed in r²SCAN+rVV10 by our DFT code.", "cubic_cell_side_angstrom": 10.67, "positions_angstrom": {"C": [[6.81, 3.02, 4.18], [6.88, 6.51, 1.88], [4.86, 5.06, 5.59], [4.31, 0.95, 2.84], [8.82, 8.34, 7.23], [1.15, 1.35, 4.08], [4.91, 8.58, 2.6], [3.94, 1.68, 5.55], [6.83, 6.2, 0.46], [6.12, 1.16, 6.64], [5.26, 0.83, 5.43], [6.67, 6.22, 8.04], [9.73, 8.51, 8.48], [7.86, 7.47, 2.44], [1.98, 3.95, 2.19], [9.92, 5.74, 7.63], [3.64, 1.9, 0.08], [4.74, 7.79, 10.02], [1.0, 1.26, 0.14], [4.11, 7.93, 6.79], [8.66, 1.65, 0.9], [5.91, 10.57, 0.46], [3.65, 10.27, 8.88], [2.97, 9.62, 1.04], [1.71, 5.42, 1.8], [9.15, 9.75, 0.67], [0.56, 8.04, 2.05], [3.9, 0.48, 7.74], [7.04, 9.07, 8.91], [9.65, 6.55, 0.06], [2.87, 6.37, 1.31], [1.79, 4.73, 6.06], [10.31, 6.04, 4.35], [8.36, 3.96, 9.52], [7.42, 6.36, 5.32], [0.45, 10.33, 6.81], [5.29, 0.99, 7.88], [0.07, 0.5, 3.14], [7.93, 3.74, 6.91], [5.86, 5.77, 2.72], [1.02, 7.76, 6.4], [0.03, 2.67, 7.68], [7.47, 9.07, 7.4], [3.06, 3.75, 3.31], [8.65, 0.75, 8.56], [2.3, 9.52, 4.34], [1.71, 7.93, 9.4], [8.74, 0.97, 5.72], [3.08, 1.01, 6.62], [7.32, 0.01, 3.11], [9.59, 8.92, 4.31], [1.99, 4.04, 9.78], [2.81, 6.7, 4.09]], "H": [[6.67, 2.01, 9.86], [2.24, 4.64, 7.06], [4.03, 2.34, 9.82], [4.94, 4.23, 6.31], [10.05, 5.0, 4.12], [2.13, 3.45, 8.88], [0.94, 5.44, 1.03], [8.62, 4.47, 1.58], [6.71, 8.65, 6.73], [7.69, 3.04, 3.51], [1.27, 3.78, 5.88], [4.62, 8.9, 6.64], [5.53, 4.92, 2.11], [1.06, 2.94, 7.51], [0.52, 1.59, 9.87], [1.05, 4.58, 9.68], [6.61, 8.67, 4.72], [2.39, 1.72, 7.13], [4.05, 3.85, 2.84], [4.33, 6.89, 10.46], [6.01, 5.48, 0.3], [3.36, 5.88, 0.47], [5.99, 2.47, 1.41], [4.25, 2.67, 5.88], [5.64, 3.75, 8.66], [8.06, 4.48, 6.12], [5.17, 1.92, 8.47], [1.02, 3.61, 2.62], [4.95, 10.44, 5.42], [8.45, 2.52, 1.53], [0.66, 2.28, 4.4], [2.81, 4.76, 9.83]], "Si": [[3.49, 8.31, 8.69], [8.74, 7.17, 4.14], [10.01, 1.12, 7.23], [0.84, 8.85, 8.0], [3.12, 5.01, 4.79], [3.05, 1.94, 3.82], [4.12, 6.87, 2.73], [8.54, 5.17, 0.25], [7.66, 0.2, 7.02], [7.43, 2.37, 5.86], [5.69, 10.38, 9.3], [2.1, 2.85, 0.54], [3.54, 9.9, 2.88], [8.77, 9.74, 9.49], [5.57, 6.57, 6.5], [5.97, 1.25, 3.76], [8.16, 2.1, 9.83], [1.07, 6.54, 3.15], [4.76, 9.06, 0.79], [1.94, 8.04, 0.69], [9.5, 3.95, 7.95], [10.25, 0.67, 1.23], [9.01, 0.06, 4.11], [9.45, 7.94, 1.25], [10.18, 8.87, 6.03], [7.65, 0.11, 1.27], [6.47, 7.35, 9.53], [2.64, 0.31, 10.47], [1.7, 0.18, 5.54], [10.34, 6.88, 9.14], [6.65, 8.89, 3.26], [6.33, 4.96, 4.42], [0.55, 9.35, 3.36], [0.43, 6.03, 6.17], [8.28, 6.56, 7.03], [6.95, 4.4, 8.34], [4.97, 1.39, 1.17], [2.62, 7.99, 5.43]]}}, "density": {"method": "It's an input.", "g_per_cm3": 2.37}, "pressure": {"method": "The static pressure at that density, in r²SCAN+rVV10 by our DFT code.", "known_error": "It was within 1.5 GPa of VASP's in 19 films. It depends on the quench, and isn't a prediction of a deposited film's stress.", "gpa": -4.2}, "thermal_conductivity": {"method": "Calculated by the harmonic theory of Allen and Feldman, in r²SCAN+rVV10 without spin, by our plane-wave PAW DFT code. That relaxed the cell's atoms again at its volume, to 0.003 eV/Å, and found its force constants by perturbation theory, at 500 eV and the k-point (¼, ¼, ¼). They were interpolated to 4×4×4 wavevectors, with the long-ranged forces of the Born charges. A mode's diffusivity sums its couplings to the others by the heat flux, and we gave that sum's delta function a Gaussian's standard deviation of 1.8 meV, which is four spacings of the lower half of the modes. The modes have Bose–Einstein statistics, and the structure is frozen at every temperature. Anharmonicity, the long free paths of sound waves, any electrons' heat and a film's interfaces are left out.", "known_error": "It failed its check, and can read far too low. For 17 films of silicon nitride, silicon and carbon at room temperature, it gave a median 0.7 of the measured value, and 0.4 to 1.0 for eight in ten. It told them apart no better than one constant does. Hydrogenated silicon came out at a third of the measured value, and a bulk diamond-like carbon at under a tenth. Three carbon films read 0.8 to 1.5 at room temperature, and 0.4 to 0.9 at 100 K.", "cautions": ["Some of these results are doubtful; see the notes after them."], "at_300_k_w_per_m_k": 1.09, "along_x_y_and_z_at_300_k_w_per_m_k": [1.07, 0.98, 1.2], "by_temperature_w_per_m_k": {"100 K": 0.43, "150 K": 0.679, "200 K": 0.861, "250 K": 0.991, "300 K": 1.09, "400 K": 1.21, "500 K": 1.27, "600 K": 1.32}, "notes_on_the_results": {"cautions": ["In this cell, halving or doubling the Gaussian changes the value at 100 K by 20%."]}}, "dielectric_response": {"method": "Perturbation theory in r²SCAN+rVV10 by our DFT code, on a shifted 2×2×2 mesh, with the ions' part from the harmonic modes at Γ. One soft mode can dominate that part in a cell.", "known_error": "These weren't checked against measurements, and defect levels in a quenched cell's gap can inflate them. In 16 cells the electronic constant was a median 7% above that of a method in VASP, and the static one 11%.", "electronic_dielectric_constant": 6.48, "static_dielectric_constant": 9.49, "mean_born_charges_e": {"C": -1.8, "H": -0.05, "Si": 2.55}}, "run_times": ["r²SCAN+rVV10 relaxation, perturbation theory with a field and Allen–Feldman sums in our DFT code (123 atoms): 788 s on 16 vCPUs (AMD EPYC)."]}